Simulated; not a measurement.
{"material": "amorphous SiO₂/largely crystalline HfO₂ with an oxide layer of 75% Y and 25% W", "family": "dipole layers between amorphous silica and largely crystalline hafnia", "design": {"dopant": "Y", "codopant": "W", "share": 25}, "added_cations_1e14_per_cm2": {"W": 1.81, "Y": 5.44}, "method": "Learned potentials made this structure. NEP89 quenched the two films, and PET-MAD relaxed them, and then, with every mass set to 25 u, melted the middle of the stack at 5000 K, held it at 3200 K for 4.5 ps, cooled it to 1400 K in 9 ps and then to 100 K, and relaxed it. r²SCAN at 500 eV (PAW, Γ point, dipole correction) then relaxed it for up to 12 steps, towards 0.12 eV/Å. Atoms tagged 0 stayed where the potentials put them, and those tagged 2 moved as one body. The undoped stacks' and crystalline oxides' values were calculated beforehand in the DFT code, with the same PAW files. A threshold shift is the vacuum step of a blank, which is the same stack with a layer of HfO₂, less this stack's.", "check_against_measurements": "This method missed its check: for six elements, differences between mean shifts were 0.32 V off, where 0.25 was allowed and predicting no change gives 0.44. That supports a large change's direction, and not its size. The other quantities are unchecked. No measured shift was compared for W. Measured with Y alone, in other stacks: −0.14 V for 0.1 nm of its oxide, and −0.22 V for 0.7 nm (Zheng et al., IEEE Transactions on Electron Devices, 2022).", "limits": "There is no silicon channel, gate metal or fixed charge, and the layer was put at the interface by hand. The potentials have no explicit long-range electrostatics. PET-MAD's energies favour large dipoles more than r²SCAN's do, so it probably exaggerates differences between layers. The slab's free faces can set its gap. The melt's height is fixed by an assumed volume for each oxide, which the added thickness mostly repeats.", "note": "This is one small glass. Its step scatters from glass to glass by 0.6 to 1.2 V, depending on the layer, so only the mean of many is a prediction. A state's shares are as the DFT code divides it among the atoms, and another division would give other shares.", "zero_of_the_shifts": "The blank only adds HfO₂ to HfO₂, which should shift nothing, yet its vacuum step lies 0.26 ± 0.05 V from that of the stack with no layer, for an unknown cause. So the zero of these shifts is unsure by about that much, and those from the blank were mostly more negative than the measured ones.", "threshold_shift_of_all_cells_V": {"mean": -0.401, "standard_error": 0.072, "cells": 128, "mean_from_the_stack_with_no_layer": -0.137}, "r2SCAN": {"vacuum_step_hafnia_less_silica_eV": -1.752, "slab_gap_eV": 2.277, "highest_filled_state_shares": {"Si": 0.02, "O": 0.95, "Hf": 0.0, "W": 0.0, "Y": 0.02}, "lowest_empty_state_shares": {"Si": 0.0, "O": 0.37, "Hf": 0.05, "W": 0.58, "Y": 0.0}, "threshold_shift_V": -0.223, "largest_force_left_eV_per_angstrom": 0.119, "dopants": {"W": {"effective_coordination_number": 5.37, "oxygen_bond_angstrom": 1.896, "share_of_its_oxygens_on_Si": 0.0, "share_of_its_oxygens_on_Hf": 0.7}, "Y": {"effective_coordination_number": 4.99, "oxygen_bond_angstrom": 2.227, "share_of_its_oxygens_on_Si": 0.42, "share_of_its_oxygens_on_Hf": 0.5}}, "Si_O_Si_bridges": 43, "oxygens_on_one_Si": 10, "O_O_bonds": 0}, "structure_from_the_learned_potentials": {"cell_angstrom": [10.5, 10.5, 30.0], "elements": "Si Si O O O Si O Si Si O O Si O O Si O O O O O O Si O O Si Si Si Si O O O Si O O O O Si O Si O O O O O Si O O O Si O O Si O Si O O Si O O O Si O Si O O O O O Si O Si O O O O Hf O Hf O Hf O O Hf O Hf Hf O O Hf O O O Hf O Hf O Hf O O O Hf O Hf O Hf Hf O Hf O O O O O O O O O O O O Hf O O O O Hf Hf O O Hf O O O Hf Hf Hf O Hf O O Hf O O O O W O O O Y O W O O O O O O Y Y O Y Y O Y O O", "tags": "01101100010001111011011010111101100111011111110010010011101000001100010021211111222212222112121221111122111221211121212122121212122221222111221111111111111111111111111", "positions_angstrom": [[5.265, 9.789, 6.414], [7.535, 5.754, 9.436], [6.967, 0.384, 12.132], [4.364, 3.748, 6.819], [8.515, 5.11, 10.558], [2.827, 7.909, 14.055], [2.082, 4.79, 7.47], [4.171, 7.804, 8.427], [0.012, 1.104, 7.141], [4.095, 10.072, 12.003], [4.382, 6.175, 8.147], [0.307, 8.926, 6.149], [2.952, 1.602, 7.624], [9.498, 0.842, 11.293], [9.774, 7.74, 11.235], [0.505, 2.872, 14.097], [5.75, 2.857, 17.087], [5.263, 8.869, 7.792], [0.107, 4.0, 11.723], [0.27, 8.86, 11.776], [6.665, 4.502, 8.94], [4.257, 8.486, 11.578], [1.797, 2.93, 9.357], [0.81, 10.486, 6.253], [10.489, 10.414, 12.175], [8.231, 9.89, 6.386], [2.804, 5.091, 14.231], [6.913, 7.046, 11.932], [3.682, 4.61, 12.926], [1.497, 0.492, 12.301], [0.596, 0.721, 8.639], [8.025, 1.512, 11.714], [7.088, 8.308, 15.018], [3.448, 6.298, 5.778], [4.139, 8.991, 5.488], [8.48, 7.573, 12.264], [2.954, 0.694, 11.671], [7.518, 2.323, 10.36], [2.056, 1.378, 8.957], [9.286, 4.94, 13.947], [9.146, 8.388, 9.924], [1.314, 5.358, 13.667], [6.562, 5.812, 12.838], [5.343, 2.858, 13.887], [10.119, 4.922, 10.514], [3.502, 2.078, 12.223], [1.498, 8.148, 5.358], [10.365, 4.466, 8.946], [0.14, 4.254, 13.383], [6.758, 9.815, 5.728], [2.825, 8.132, 7.569], [6.24, 3.173, 9.842], [8.307, 6.558, 8.239], [2.994, 7.885, 5.961], [4.082, 8.118, 10.017], [2.85, 0.563, 10.064], [4.522, 3.298, 12.534], [8.932, 0.849, 6.778], [0.149, 6.443, 10.838], [9.318, 9.075, 5.46], [3.603, 5.219, 7.039], [0.397, 2.699, 7.03], [4.455, 2.186, 7.426], [5.073, 0.924, 6.588], [5.401, 3.57, 11.192], [7.538, 0.581, 15.148], [5.297, 2.321, 8.824], [10.45, 8.149, 7.568], [1.056, 3.74, 8.139], [5.774, 8.236, 12.2], [9.045, 8.014, 8.397], [8.076, 9.159, 7.819], [2.151, 5.686, 24.582], [1.902, 6.907, 20.312], [9.147, 5.686, 24.578], [6.979, 1.25, 16.937], [3.353, 6.538, 14.734], [3.823, 5.772, 20.502], [4.118, 7.399, 19.264], [7.477, 0.612, 20.497], [9.14, 2.876, 24.638], [2.146, 0.435, 24.588], [0.398, 1.727, 24.216], [0.402, 0.474, 22.632], [5.627, 3.284, 19.18], [9.153, 9.565, 23.118], [9.152, 0.437, 24.59], [0.397, 3.2, 22.83], [3.899, 6.975, 24.214], [2.91, 4.092, 15.47], [6.955, 9.903, 18.753], [5.648, 8.125, 24.641], [7.558, 5.906, 20.387], [5.644, 0.435, 24.574], [2.348, 8.567, 19.367], [7.406, 0.468, 22.632], [2.15, 4.313, 23.111], [5.486, 8.354, 17.207], [2.082, 1.773, 20.756], [5.632, 1.881, 20.73], [1.005, 0.123, 17.34], [6.096, 7.395, 20.717], [9.144, 4.311, 23.112], [7.385, 5.722, 22.632], [0.228, 5.724, 20.509], [3.951, 0.746, 20.496], [8.61, 2.457, 16.679], [5.642, 4.315, 23.115], [2.151, 2.878, 24.639], [7.301, 4.523, 18.96], [2.149, 8.128, 24.64], [1.334, 8.279, 14.471], [0.519, 4.456, 18.96], [8.874, 7.303, 16.633], [7.403, 8.446, 22.829], [9.094, 4.527, 21.01], [5.644, 5.683, 24.593], [9.091, 9.894, 21.025], [3.887, 0.466, 22.627], [4.13, 9.811, 18.894], [5.65, 9.557, 23.111], [5.641, 2.876, 24.639], [0.597, 9.694, 19.114], [3.9, 8.442, 22.821], [2.648, 0.742, 16.386], [3.894, 1.726, 24.208], [2.152, 3.196, 19.335], [3.896, 3.19, 22.813], [5.567, 4.69, 20.888], [7.398, 6.975, 24.216], [0.402, 8.446, 22.819], [0.403, 5.723, 22.627], [7.391, 3.196, 22.82], [0.285, 0.598, 20.547], [0.402, 6.979, 24.21], [2.15, 9.564, 23.113], [3.903, 5.719, 22.63], [3.917, 9.573, 16.557], [3.812, 2.026, 18.874], [2.164, 8.832, 17.345], [7.394, 1.729, 24.21], [9.154, 8.126, 24.642], [2.209, 4.479, 20.991], [5.65, 9.801, 20.896], [8.23, 2.506, 13.004], [5.763, 8.509, 19.284], [9.232, 1.809, 20.4], [3.114, 7.761, 12.446], [6.695, 6.826, 10.324], [9.122, 3.23, 18.692], [2.359, 9.75, 20.98], [7.106, 7.268, 16.516], [5.239, 0.457, 16.026], [7.259, 1.892, 18.897], [3.913, 9.03, 14.642], [9.763, 10.264, 13.598], [0.721, 1.794, 18.509], [9.256, 6.897, 20.062], [6.094, 10.102, 13.867], [9.786, 8.486, 14.849], [6.971, 7.168, 18.538], [7.286, 4.295, 14.041], [9.461, 1.594, 14.776], [10.046, 10.258, 16.182], [4.055, 2.418, 15.799], [6.708, 5.666, 15.953], [3.81, 4.503, 18.961]]}, "structure_after_r2SCAN": {"cell_angstrom": [10.5, 10.5, 30.0], "elements": "Si Si O O O Si O Si Si O O Si O O Si O O O O O O Si O O Si Si Si Si O O O Si O O O O Si O Si O O O O O Si O O O Si O O Si O Si O O Si O O O Si O Si O O O O O Si O Si O O O O Hf O Hf O Hf O O Hf O Hf Hf O O Hf O O O Hf O Hf O Hf O O O Hf O Hf O Hf Hf O Hf O O O O O O O O O O O O Hf O O O O Hf Hf O O Hf O O O Hf Hf Hf O Hf O O Hf O O O O W O O O Y O W O O O O O O Y Y O Y Y O Y O O", "tags": "01101100010001111011011010111101100111011111110010010011101000001100010021211111222212222112121221111122111221211121212122121212122221222111221111111111111111111111111", "positions_angstrom": [[5.265, 9.789, 6.414], [7.558, 5.736, 9.438], [7.087, 0.349, 12.056], [4.364, 3.748, 6.819], [8.541, 5.089, 10.562], [2.961, 7.877, 14.045], [2.082, 4.79, 7.47], [4.171, 7.804, 8.427], [0.012, 1.104, 7.141], [4.166, 10.055, 11.972], [4.382, 6.175, 8.147], [0.307, 8.926, 6.149], [2.952, 1.602, 7.624], [9.601, 0.841, 11.202], [9.826, 7.744, 11.201], [0.697, 2.822, 13.99], [5.984, 2.82, 17.007], [5.263, 8.869, 7.792], [0.188, 4.018, 11.696], [0.359, 8.853, 11.694], [6.665, 4.502, 8.94], [4.339, 8.47, 11.567], [1.797, 2.929, 9.358], [0.81, 10.486, 6.253], [10.58, 10.407, 12.089], [8.231, 9.89, 6.386], [2.912, 5.059, 14.235], [6.986, 7.034, 11.941], [3.784, 4.581, 12.929], [1.581, 0.478, 12.276], [0.596, 0.721, 8.639], [8.121, 1.493, 11.629], [7.212, 8.252, 14.92], [3.448, 6.298, 5.778], [4.139, 8.991, 5.488], [8.559, 7.565, 12.26], [3.034, 0.682, 11.64], [7.575, 2.301, 10.29], [2.056, 1.378, 8.957], [9.413, 4.84, 13.965], [9.144, 8.394, 9.923], [1.425, 5.338, 13.668], [6.651, 5.809, 12.865], [5.455, 2.81, 13.855], [10.148, 4.924, 10.503], [3.587, 2.06, 12.203], [1.498, 8.148, 5.358], [10.365, 4.466, 8.946], [0.275, 4.223, 13.349], [6.758, 9.815, 5.728], [2.825, 8.132, 7.569], [6.28, 3.152, 9.815], [8.307, 6.558, 8.239], [2.994, 7.885, 5.961], [4.122, 8.108, 10.015], [2.887, 0.565, 10.04], [4.612, 3.269, 12.522], [8.932, 0.849, 6.778], [0.182, 6.444, 10.796], [9.318, 9.075, 5.46], [3.603, 5.219, 7.039], [0.397, 2.699, 7.03], [4.455, 2.186, 7.426], [5.073, 0.924, 6.588], [5.494, 3.551, 11.191], [7.735, 0.494, 15.077], [5.297, 2.321, 8.824], [10.45, 8.149, 7.568], [1.056, 3.74, 8.139], [5.859, 8.237, 12.191], [9.045, 8.014, 8.397], [8.076, 9.159, 7.819], [2.408, 5.564, 24.473], [2.155, 6.806, 20.205], [9.404, 5.564, 24.47], [7.193, 1.203, 16.841], [3.463, 6.505, 14.738], [4.106, 5.697, 20.387], [4.325, 7.312, 19.107], [7.736, 0.493, 20.387], [9.397, 2.754, 24.529], [2.403, 0.313, 24.479], [0.655, 1.605, 24.107], [0.659, 0.352, 22.524], [5.887, 3.184, 19.105], [9.41, 9.442, 23.01], [9.409, 0.315, 24.481], [0.654, 3.078, 22.721], [4.156, 6.853, 24.106], [3.037, 4.047, 15.462], [7.17, 9.787, 18.684], [5.905, 8.003, 24.533], [7.802, 5.804, 20.301], [5.901, 0.313, 24.466], [2.552, 8.474, 19.251], [7.664, 0.346, 22.523], [2.407, 4.191, 23.002], [5.698, 8.302, 17.122], [2.333, 1.685, 20.666], [5.892, 1.733, 20.632], [1.208, 0.048, 17.239], [6.212, 7.193, 20.636], [9.401, 4.189, 23.004], [7.642, 5.6, 22.524], [0.48, 5.628, 20.409], [4.184, 0.649, 20.4], [8.793, 2.43, 16.576], [5.899, 4.193, 23.006], [2.408, 2.755, 24.53], [7.555, 4.432, 18.872], [2.406, 8.006, 24.532], [1.474, 8.285, 14.43], [0.774, 4.364, 18.869], [9.057, 7.38, 16.555], [7.66, 8.324, 22.721], [9.351, 4.417, 20.898], [5.901, 5.561, 24.484], [9.348, 9.784, 20.917], [4.144, 0.344, 22.518], [4.34, 9.724, 18.806], [5.906, 9.435, 23.002], [5.898, 2.754, 24.53], [0.819, 9.609, 19.013], [4.157, 8.32, 22.713], [2.854, 0.706, 16.334], [4.151, 1.604, 24.1], [2.403, 3.116, 19.246], [4.153, 3.068, 22.705], [5.817, 4.533, 20.801], [7.655, 6.853, 24.108], [0.659, 8.324, 22.711], [0.66, 5.601, 22.519], [7.648, 3.074, 22.711], [0.53, 0.506, 20.44], [0.659, 6.857, 24.102], [2.407, 9.441, 23.004], [4.16, 5.597, 22.522], [4.129, 9.548, 16.505], [4.067, 1.938, 18.786], [2.376, 8.776, 17.236], [7.651, 1.607, 24.102], [9.411, 8.003, 24.533], [2.481, 4.385, 20.888], [5.88, 9.638, 20.804], [8.344, 2.473, 12.923], [5.968, 8.395, 19.214], [9.463, 1.7, 20.308], [3.226, 7.715, 12.439], [6.739, 6.805, 10.343], [9.381, 3.135, 18.6], [2.594, 9.642, 20.873], [7.291, 7.251, 16.43], [5.434, 0.437, 15.958], [7.511, 1.792, 18.798], [4.07, 8.985, 14.606], [9.847, 10.255, 13.504], [0.946, 1.705, 18.438], [9.494, 6.796, 19.987], [6.24, 10.084, 13.802], [9.925, 8.497, 14.758], [7.193, 7.105, 18.469], [7.401, 4.245, 13.996], [9.628, 1.592, 14.682], [10.238, 10.27, 16.084], [4.232, 2.397, 15.792], [6.944, 5.628, 15.888], [4.073, 4.425, 18.866]]}, "run_times": ["melt and quench of 2 cells with the learned potential PET-MAD, 64 runs (167 atoms): 2,083 to 6,681 s each on 4 vCPUs (AMD EPYC, Intel Xeon).", "r²SCAN relaxation, 128 runs (167 atoms): 107 to 625 s each on 16 vCPUs (AMD EPYC, Intel Xeon).", "HSE06 single point, 4 runs (167 atoms): 434 to 575 s each on 16 vCPUs (AMD EPYC)."]}